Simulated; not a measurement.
{"material": "amorphous SiO₂/largely crystalline HfO₂ with an oxide layer of 75% Ga and 25% La", "family": "dipole layers between amorphous silica and largely crystalline hafnia", "design": {"dopant": "Ga", "codopant": "La", "share": 25}, "added_cations_1e14_per_cm2": {"Ga": 5.44, "La": 1.81}, "method": "Learned potentials made this structure. NEP89 quenched the two films, and PET-MAD relaxed them, and then, with every mass set to 25 u, melted the middle of the stack at 5000 K, held it at 3200 K for 4.5 ps, cooled it to 1400 K in 9 ps and then to 100 K, and relaxed it. r²SCAN at 500 eV (PAW, Γ point, dipole correction) then relaxed it for up to 12 steps, towards 0.12 eV/Å. Atoms tagged 0 stayed where the potentials put them, and those tagged 2 moved as one body. The undoped stacks' and crystalline oxides' values were calculated beforehand in the DFT code, with the same PAW files. A threshold shift is the vacuum step of a blank, which is the same stack with a layer of HfO₂, less this stack's.", "check_against_measurements": "This method missed its check: for six elements, differences between mean shifts were 0.32 V off, where 0.25 was allowed and predicting no change gives 0.44. That supports a large change's direction, and not its size. The other quantities are unchecked. No measured shift was compared for Ga.", "limits": "There is no silicon channel, gate metal or fixed charge, and the layer was put at the interface by hand. The potentials have no explicit long-range electrostatics. PET-MAD's energies favour large dipoles more than r²SCAN's do, so it probably exaggerates differences between layers. The slab's free faces can set its gap. The melt's height is fixed by an assumed volume for each oxide, which the added thickness mostly repeats.", "note": "This is one small glass. Its step scatters from glass to glass by 0.6 to 1.2 V, depending on the layer, so only the mean of many is a prediction. A state's shares are as the DFT code divides it among the atoms, and another division would give other shares.", "zero_of_the_shifts": "The blank only adds HfO₂ to HfO₂, which should shift nothing, yet its vacuum step lies 0.26 ± 0.05 V from that of the stack with no layer, for an unknown cause. So the zero of these shifts is unsure by about that much, and those from the blank were mostly more negative than the measured ones. This layer's mean shift is negative from the blank and positive from the stack with no layer, so the calculation doesn't show which way it moves a threshold.", "threshold_shift_of_all_cells_V": {"mean": -0.151, "standard_error": 0.07, "cells": 128, "mean_from_the_stack_with_no_layer": 0.114}, "r2SCAN": {"vacuum_step_hafnia_less_silica_eV": -0.86, "slab_gap_eV": 4.202, "highest_filled_state_shares": {"Si": 0.0, "O": 0.95, "Hf": 0.04, "Ga": 0.0, "La": 0.0}, "lowest_empty_state_shares": {"Si": 0.05, "O": 0.58, "Hf": 0.09, "Ga": 0.26, "La": 0.03}, "threshold_shift_V": -0.406, "largest_force_left_eV_per_angstrom": 0.042, "dopants": {"Ga": {"effective_coordination_number": 4.05, "oxygen_bond_angstrom": 1.864, "share_of_its_oxygens_on_Si": 0.2, "share_of_its_oxygens_on_Hf": 0.7}, "La": {"effective_coordination_number": 5.87, "oxygen_bond_angstrom": 2.461, "share_of_its_oxygens_on_Si": 0.38, "share_of_its_oxygens_on_Hf": 0.69}}, "Si_O_Si_bridges": 44, "oxygens_on_one_Si": 8, "O_O_bonds": 0}, "structure_from_the_learned_potentials": {"cell_angstrom": [10.5, 10.5, 29.0], "elements": "Si O Si O O O O O O Si O O Si O O O Si O O O Si O O O Si O O O O O Si O Si Si Si Si Si Si O O O O O Si Si O O O Si O O Si O Si Si O O Si O Si O O O O Si O O O O O Si O O O O Hf O O O O Hf O O Hf O Hf Hf O O O O O Hf O Hf O Hf O Hf Hf Hf O Hf O Hf O Hf O Hf O O Hf O O Hf O Hf O O O O O O Hf Hf Hf Hf O O O O Hf O O O O O O O O O Hf O O O O Ga Ga O O Ga La La O O Ga O O O O O O Ga Ga", "tags": "11010110011110111000000011111010111100011100100100101001100110111001000112222112122212121111211211121212221122211211221112111221122222221111221211111111111111111111", "positions_angstrom": [[9.09, 3.667, 12.669], [0.516, 3.819, 16.406], [9.562, 9.841, 6.594], [0.188, 7.588, 12.448], [8.583, 8.67, 5.986], [10.449, 3.752, 11.792], [1.658, 1.739, 12.154], [3.155, 3.699, 8.149], [9.185, 4.072, 5.889], [3.665, 5.541, 11.562], [2.211, 0.196, 10.039], [0.129, 10.041, 11.504], [7.653, 7.596, 9.801], [2.905, 9.26, 7.882], [3.833, 8.681, 10.294], [6.062, 3.644, 10.051], [2.527, 9.192, 9.461], [1.441, 1.63, 7.585], [7.373, 2.01, 6.069], [2.531, 6.176, 7.599], [7.741, 3.559, 6.52], [5.068, 5.57, 7.879], [2.299, 7.861, 5.658], [6.284, 1.317, 8.34], [1.62, 0.215, 11.561], [1.448, 3.003, 9.9], [9.181, 7.986, 10.258], [5.262, 5.278, 11.832], [7.556, 10.268, 12.307], [8.574, 0.166, 7.611], [6.688, 8.886, 12.365], [7.752, 3.458, 8.176], [3.721, 8.58, 11.916], [6.933, 2.53, 9.248], [6.607, 4.875, 10.986], [7.361, 1.334, 11.998], [7.122, 0.737, 7.084], [2.515, 6.272, 5.981], [0.587, 4.054, 7.605], [7.456, 6.065, 15.874], [5.859, 1.718, 12.466], [3.459, 5.664, 9.97], [2.121, 0.061, 5.681], [1.067, 1.28, 6.016], [8.777, 6.716, 16.53], [4.037, 5.784, 5.504], [10.129, 0.573, 5.681], [1.268, 8.259, 9.979], [3.575, 5.255, 8.433], [0.416, 9.106, 7.106], [7.815, 4.429, 12.006], [7.108, 8.424, 6.685], [9.55, 4.099, 14.144], [5.492, 5.781, 6.318], [1.964, 9.177, 6.556], [6.676, 8.36, 10.831], [5.062, 9.094, 12.681], [1.657, 3.068, 8.321], [7.347, 8.009, 8.244], [1.458, 3.241, 11.483], [7.278, 6.024, 10.048], [6.373, 9.893, 6.526], [3.679, 8.386, 16.133], [2.606, 4.323, 11.988], [0.028, 8.432, 11.07], [0.985, 2.749, 5.307], [1.237, 5.369, 5.433], [7.708, 1.757, 10.462], [6.233, 7.219, 6.052], [6.572, 4.59, 5.992], [0.334, 4.105, 6.004], [7.206, 8.006, 13.576], [8.325, 0.977, 17.655], [2.35, 8.215, 21.873], [0.587, 3.282, 23.688], [4.099, 7.102, 22.159], [5.844, 5.695, 21.674], [3.367, 7.004, 12.263], [4.079, 1.584, 20.076], [7.603, 0.475, 23.625], [5.996, 0.087, 19.579], [4.095, 3.286, 23.686], [0.593, 0.473, 23.631], [4.093, 1.851, 22.161], [7.717, 3.278, 16.301], [0.599, 7.099, 22.166], [9.083, 8.073, 19.095], [7.591, 3.285, 23.684], [7.453, 1.643, 20.047], [10.363, 9.571, 19.187], [9.916, 6.703, 15.36], [2.565, 9.65, 12.41], [9.341, 4.434, 23.261], [4.225, 9.542, 19.857], [5.946, 5.675, 19.494], [2.337, 0.438, 21.676], [9.31, 0.705, 19.432], [0.155, 6.87, 19.972], [7.483, 2.871, 18.256], [2.341, 4.434, 23.261], [2.497, 0.236, 19.581], [5.843, 2.966, 21.866], [2.191, 10.287, 16.305], [4.091, 5.726, 23.627], [0.589, 1.848, 22.159], [4.105, 8.534, 23.688], [6.038, 4.539, 15.901], [7.578, 4.389, 19.629], [5.844, 4.436, 23.255], [7.598, 8.534, 23.686], [5.849, 8.218, 21.864], [4.05, 8.142, 18.323], [4.336, 4.365, 19.907], [9.342, 5.694, 21.68], [2.624, 5.361, 19.454], [5.182, 3.11, 14.946], [9.352, 9.687, 23.257], [9.352, 8.216, 21.872], [2.764, 1.36, 17.921], [1.058, 9.247, 15.066], [7.666, 6.904, 20.057], [0.604, 8.531, 23.693], [2.742, 6.519, 17.78], [1.079, 2.763, 17.963], [9.563, 5.029, 19.682], [7.594, 1.85, 22.155], [5.852, 9.684, 23.256], [9.507, 2.989, 18.683], [7.763, 9.613, 19.633], [5.846, 0.442, 21.674], [7.59, 5.727, 23.633], [7.599, 7.101, 22.16], [4.095, 0.475, 23.629], [2.34, 2.962, 21.876], [9.347, 0.441, 21.669], [2.335, 5.69, 21.678], [0.775, 1.48, 19.866], [5.752, 4.194, 17.845], [4.058, 6.886, 20.025], [5.528, 9.618, 17.673], [0.593, 5.723, 23.638], [2.35, 9.684, 23.261], [3.913, 0.64, 15.401], [9.341, 2.969, 21.868], [8.454, 8.207, 17.083], [2.313, 9.349, 18.095], [5.38, 0.594, 16.591], [3.104, 6.606, 15.923], [6.576, 0.502, 15.191], [5.68, 6.972, 17.982], [5.285, 1.497, 14.172], [6.111, 8.104, 15.591], [9.047, 1.567, 15.55], [0.915, 4.28, 19.586], [8.536, 2.109, 12.907], [4.235, 2.882, 18.688], [0.612, 1.088, 16.642], [4.745, 5.993, 15.396], [2.816, 3.851, 17.994], [1.743, 6.196, 14.71], [9.303, 6.019, 17.909], [5.659, 1.677, 18.079], [0.3, 5.029, 15.139], [0.65, 7.733, 14.197]]}, "structure_after_r2SCAN": {"cell_angstrom": [10.5, 10.5, 29.0], "elements": "Si O Si O O O O O O Si O O Si O O O Si O O O Si O O O Si O O O O O Si O Si Si Si Si Si Si O O O O O Si Si O O O Si O O Si O Si Si O O Si O Si O O O O Si O O O O O Si O O O O Hf O O O O Hf O O Hf O Hf Hf O O O O O Hf O Hf O Hf O Hf Hf Hf O Hf O Hf O Hf O Hf O O Hf O O Hf O Hf O O O O O O Hf Hf Hf Hf O O O O Hf O O O O O O O O O Hf O O O O Ga Ga O O Ga La La O O Ga O O O O O O Ga Ga", "tags": "11010110011110111000000011111010111100011100100100101001100110111001000112222112122212121111211211121212221122211211221112111221122222221111221211111111111111111111", "positions_angstrom": [[9.001, 3.687, 12.574], [0.228, 3.93, 16.276], [9.562, 9.841, 6.594], [0.108, 7.573, 12.326], [8.583, 8.67, 5.986], [10.394, 3.718, 11.751], [1.632, 1.737, 12.139], [3.155, 3.699, 8.149], [9.185, 4.072, 5.889], [3.606, 5.542, 11.554], [2.209, 0.208, 10.026], [0.1, 10.051, 11.444], [7.619, 7.602, 9.789], [2.905, 9.26, 7.882], [3.811, 8.678, 10.29], [5.983, 3.658, 9.978], [2.52, 9.206, 9.452], [1.441, 1.63, 7.585], [7.373, 2.01, 6.069], [2.531, 6.176, 7.599], [7.741, 3.559, 6.52], [5.068, 5.57, 7.879], [2.299, 7.861, 5.658], [6.284, 1.317, 8.34], [1.592, 0.216, 11.536], [1.424, 2.997, 9.89], [9.151, 8.002, 10.171], [5.207, 5.282, 11.8], [7.494, 10.311, 12.244], [8.574, 0.166, 7.611], [6.666, 8.912, 12.338], [7.752, 3.458, 8.176], [3.683, 8.572, 11.909], [6.899, 2.55, 9.224], [6.525, 4.889, 10.914], [7.275, 1.363, 11.923], [7.122, 0.737, 7.084], [2.515, 6.272, 5.981], [0.587, 4.054, 7.605], [7.208, 6.137, 15.663], [5.753, 1.74, 12.29], [3.42, 5.673, 9.96], [2.121, 0.061, 5.681], [1.067, 1.28, 6.016], [8.513, 6.807, 16.314], [4.037, 5.784, 5.504], [10.129, 0.573, 5.681], [1.239, 8.285, 9.911], [3.575, 5.255, 8.433], [0.416, 9.106, 7.106], [7.747, 4.433, 11.888], [7.108, 8.424, 6.685], [9.368, 4.184, 14.037], [5.492, 5.781, 6.318], [1.964, 9.177, 6.556], [6.649, 8.372, 10.814], [5.031, 9.064, 12.677], [1.657, 3.068, 8.321], [7.347, 8.009, 8.244], [1.416, 3.236, 11.47], [7.202, 6.041, 9.995], [6.373, 9.893, 6.526], [3.412, 8.5, 15.933], [2.55, 4.328, 11.974], [-0.011, 8.451, 10.982], [0.985, 2.749, 5.307], [1.237, 5.369, 5.433], [7.705, 1.801, 10.416], [6.233, 7.219, 6.052], [6.572, 4.59, 5.992], [0.334, 4.105, 6.004], [7.225, 8.079, 13.554], [8.024, 1.078, 17.46], [2.055, 8.312, 21.653], [0.292, 3.378, 23.468], [3.804, 7.198, 21.94], [5.55, 5.791, 21.454], [3.309, 7.005, 12.246], [3.791, 1.701, 19.86], [7.308, 0.571, 23.405], [5.713, 0.196, 19.374], [3.8, 3.382, 23.466], [0.299, 0.569, 23.411], [3.798, 1.947, 21.942], [7.434, 3.369, 16.084], [0.304, 7.195, 21.946], [8.785, 8.177, 18.873], [7.296, 3.381, 23.464], [7.15, 1.751, 19.831], [10.054, 9.677, 18.93], [9.689, 6.801, 15.189], [2.533, 9.651, 12.387], [9.047, 4.531, 23.041], [3.936, 9.656, 19.653], [5.662, 5.779, 19.27], [2.043, 0.534, 21.456], [9.018, 0.806, 19.23], [-0.147, 6.975, 19.754], [7.196, 2.98, 18.037], [2.046, 4.53, 23.042], [2.217, 0.34, 19.368], [5.548, 3.062, 21.646], [1.951, 10.397, 16.098], [3.797, 5.822, 23.408], [0.294, 1.944, 21.939], [3.81, 8.63, 23.468], [5.789, 4.63, 15.66], [7.285, 4.495, 19.405], [5.549, 4.532, 23.036], [7.304, 8.631, 23.466], [5.555, 8.314, 21.645], [3.763, 8.258, 18.127], [4.058, 4.469, 19.686], [9.047, 5.791, 21.461], [2.336, 5.463, 19.244], [4.927, 3.249, 14.635], [9.057, 9.783, 23.037], [9.058, 8.312, 21.653], [2.509, 1.459, 17.708], [0.796, 9.374, 14.869], [7.377, 7.0, 19.839], [0.309, 8.627, 23.474], [2.463, 6.632, 17.574], [0.805, 2.858, 17.783], [9.271, 5.126, 19.47], [7.3, 1.947, 21.935], [5.557, 9.78, 23.036], [9.219, 3.074, 18.489], [7.467, 9.711, 19.428], [5.552, 0.538, 21.454], [7.295, 5.823, 23.413], [7.304, 7.198, 21.941], [3.801, 0.571, 23.41], [2.045, 3.059, 21.656], [9.053, 0.537, 21.45], [2.041, 5.786, 21.458], [0.491, 1.571, 19.652], [5.469, 4.311, 17.604], [3.76, 6.991, 19.807], [5.245, 9.729, 17.471], [0.298, 5.82, 23.418], [2.056, 9.78, 23.042], [3.662, 0.773, 15.184], [9.046, 3.065, 21.648], [8.167, 8.299, 16.852], [2.025, 9.458, 17.888], [5.105, 0.702, 16.392], [2.884, 6.704, 15.745], [6.321, 0.609, 15.01], [5.399, 7.094, 17.774], [5.069, 1.597, 13.97], [5.871, 8.2, 15.444], [8.814, 1.642, 15.393], [0.629, 4.384, 19.385], [8.43, 2.143, 12.841], [3.952, 2.99, 18.466], [0.366, 1.189, 16.439], [4.512, 6.11, 15.19], [2.531, 3.959, 17.789], [1.526, 6.278, 14.561], [9.016, 6.115, 17.696], [5.378, 1.794, 17.867], [0.095, 5.136, 15.008], [0.436, 7.816, 14.081]]}, "run_times": ["melt and quench of 2 cells with the learned potential PET-MAD, 64 runs (164 atoms): 2,254 to 5,695 s each on 4 vCPUs (AMD EPYC, Intel Xeon).", "r²SCAN relaxation, 128 runs (164 atoms): 129 to 1,368 s each on 16 vCPUs (AMD EPYC, Intel Xeon).", "HSE06 single point, 4 runs (164 atoms): 398 to 776 s each on 16 vCPUs (AMD EPYC)."]}